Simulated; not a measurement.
{"formula": "Rh2MnSi", "space_group": "Fm-3m", "property": "relaxed structure and formation energy", "method": {"name": "r²SCAN", "program": "dft", "known_error": "On magnetic metals in our tests, it missed measured formation enthalpies by 0.08 eV per atom and volumes by 2% on average. Its competing phases and elements may have used any of our builds. Put on one zero, their energies agreed within 0.13 meV per atom in nine of ten, but about one magnetic run in fifty ended in another state."}, "notes": ["A learned potential took the relaxation's first steps, and DFT finished it. No distortion of lower symmetry was looked for, except any that an order of spins or orbitals brings, so the crystal may be unstable against one.", "The hull is built from a list of measured and predicted phases of these elements, in the same method. Most of those were relaxed by a learned potential and then loosely by DFT, which in a few left the potential's cell as it was.", "In our tests the cohesive energies of 22 transition metals missed by 0.4 eV per atom on average, and a compound carries its elements' errors in proportion.", "The states at the Fermi level are averaged over about 0.1 eV.", "The formation energy is relative to fcc Rh, antiferromagnetic δ-Mn (lower in r²SCAN than its usual form) and diamond Si.", "Our list of phases has no other structure of this formula, so none was compared.", "The relaxed crystal is itself among the listed phases, one from the Materials Project.", "r²SCAN can give a metal moments that are too large, or that the real one lacks, and can choose the wrong order."], "structure": {"cell": {"a": 5.948}, "sites": [["Rh", "8c", 0.25, 0.25, 0.25], ["Mn", "4a", 0, 0, 0], ["Si", "4b", 0.5, 0.5, 0.5]], "relaxed_in": "r²SCAN", "before_relaxation": {"source": "a calculated one from the Open Quantum Materials Database", "space_group": "Fm-3m", "cell": {"a": 5.986}, "sites": [["Rh", "8c", 0.25, 0.25, 0.25], ["Mn", "4a", 0, 0, 0], ["Si", "4b", 0.5, 0.5, 0.5]]}}, "values": {"formation_energy_eV_per_atom": -0.743, "energy_above_hull_meV_per_atom": 0, "cohesive_energy_eV_per_atom": 5.44, "band_gap_eV": 0.0, "states_at_fermi_level_per_eV_per_atom": 0.27, "unenhanced_sommerfeld_coefficient_mJ_per_K2_per_mol_of_atoms": 0.64, "density_g_per_cm3": 9.12, "volume_Å3_per_atom": 13.15, "magnetic_order": "ferromagnetic", "kind_of_order_is_decided_in_this_method": true, "net_moment_μB_per_formula_unit": 5.0, "dimensions_of_bonding": 3, "is_polar": false, "nearest_neighbours_Å": {"Rh–Mn": 2.58, "Rh–Si": 2.58}, "neighbours": {"Rh": "4 Mn at 2.58 Å, 4 Si at 2.58 Å and 6 Rh at 2.97 Å", "Mn": "8 Rh at 2.58 Å and 6 Si at 2.97 Å", "Si": "8 Rh at 2.58 Å and 6 Mn at 2.97 Å"}, "lowest_mixture_of_other_formulas": [{"formula": "Mn2Rh3Si", "space_group": "Cmmm", "share_of_atoms": 0.6, "formation_energy_eV_per_atom": -0.672, "structure_is_from": "Alexandria"}, {"formula": "Rh3Si2", "space_group": "P-3m1", "share_of_atoms": 0.25, "formation_energy_eV_per_atom": -0.858, "structure_is_from": "the Materials Project"}, {"formula": "MnRhSi", "space_group": "Pnma", "share_of_atoms": 0.15, "formation_energy_eV_per_atom": -0.724, "structure_is_from": "the Materials Project"}], "energy_above_that_mixture_meV_per_atom": -16}, "run_times": {"relaxation_and_ground_state": ["The learned potential PET-OMat, first guess at the structure, which DFT may not use (4 atoms): 11 s on 4 vCPUs (AMD EPYC).", "r²SCAN single point, 7 runs (spin-polarised): from 5 s (4 atoms, 1,024 k-points, light settings) to 23 s (8 atoms, 810 k-points) on 4 vCPUs (AMD EPYC), summing to 73 s.", "r²SCAN single point, 2 runs (16 atoms, 256 k-points, spin-polarised, light settings): 7 to 11 s each on 16 vCPUs (AMD EPYC).", "r²SCAN relaxation (4 atoms, 9×9×9 k-mesh, spin-polarised, 4 steps): 8 s on 4 vCPUs (AMD EPYC).", "r²SCAN relaxation, 5 runs (spin-polarised): from 6 s (4 atoms, 16×16×16 k-mesh, 4 steps) to 13 s (8 atoms, 392 k-points, 8 steps) on 16 vCPUs (AMD EPYC), summing to 51 s.", "r²SCAN single point with band energies (4 atoms, 16×16×16 k-mesh, bands at 145 k-points, spin-polarised): 18 s on 4 vCPUs (AMD EPYC).", "Together these used 26 vCPU-minutes."]}}